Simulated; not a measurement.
{"title": "A matched pair for the selective deposition of Mo: MoO₂Cl₂, with Si(nPr)(OMe)₃ as the inhibitor, on TaN(100) and on HfO₂", "precursor": "MoO₂Cl₂ [dichlorodioxomolybdenum]", "inhibitor": "Si(nPr)(OMe)₃ [trimethoxy(propyl)silane]", "co-reactant": "H₂ [hydrogen]", "series": ["Selective deposition: MoO₂Cl₂ [dichlorodioxomolybdenum], after Si(nPr)(OMe)₃ [trimethoxy(propyl)silane], on two surfaces. The first is each member in turn, and the second is amorphous HfO₂ with 6.7 OH per nm²", "Selective deposition: MoO₂Cl₂ [dichlorodioxomolybdenum], after each inhibitor, on two surfaces. The first is bare cubic TaN(100), distorted, and the second is amorphous HfO₂ with 6.7 OH per nm²"], "method": "Plane-wave PAW DFT, on periodic slabs. Learned potentials quenched any glass and proposed the poses and paths, and r²SCAN+rVV10 refined the lowest, so it gives the structures, bond lengths and charges. The other functionals' energies are single points on those structures, with hybrids only where the slab has a gap. A lower pose or path may exist, and only a few sorts of first reaction were searched. On a layer those were up to three sorts at what is left of the surface, and one attack on the inhibitor.", "known_errors": "Such calculations failed our test of whether they predict a measured selectivity. A kinetic rule, which we fixed beforehand, turned their energies into a call of growth on one surface, on the other, or with no selectivity. It was right for 22 of 50 published cases (44%), where always saying “no selectivity” is right for 25. Of the 25 selective cases it got 6 and had 3 backwards, and it called 9 of the other 25 selective. Where all the functionals agreed it was right for 19 of 38. On 24 further cases it got 11, as does that same guess. This tests the slabs, the energies and that rule together, and says nothing of any one energy's accuracy. The simpler comparisons of rates that are given here weren't tested themselves, and neither they nor the methods' agreement should be read as a forecast of whether or where a film grows. Each surface is one small, ideal patch, which is taken to stay as it is. A rate is that of the most reactive site that was found, however scarce, so a face with few such sites can seem as reactive as one with many. Steps, grain boundaries, dirt, later reactions, the precursor's decomposition in the gas and the growth of nuclei are left out, so a ratio of first steps' rates isn't a film's selectivity. This method's transition states missed our check against measurements: r²SCAN+rVV10 put 18 of 19, mostly of small molecules on silicon and metals, lower against the gas than experiments do, and was off by 0.38 eV on average (76% of their mean size, or 3.7 decades in a rate at 250 °C), and rev-vdW-DF2 by 0.30 eV (59%). A second check judged r²SCAN+rVV10's mean errors by pass marks that we fixed beforehand. Its measurements are mostly of small molecules, and its desorptions mostly of weakly bound ones, near 200 K. The 55 free-energy barriers to desorption from metals were 22% off, mostly too high, which passes, but is no better than guessing one value for all (rev-vdW-DF2 was 30% off, mostly too low, and misses). Without Au and Ag r²SCAN+rVV10's error is 32%, which would miss. The 31 on bare oxides and graphite were 18% off, which passes (rev-vdW-DF2 was 29% off, and misses). The 20 prefactors of desorption were 1.5 decades off, mostly too high, which only just passes, but is no better than guessing one value for all. The 16 free-energy barriers to a first reaction on metals were 26% off, mostly too low, which misses (rev-vdW-DF2 was 26% off, mostly too low, and misses). The 14 free-energy barriers to a layer's decomposition on metals were 51% off, mostly too high, which misses, and is no better than guessing one value for all (rev-vdW-DF2 was 50% off, and misses). The worst was four times too high, in a perfect layer that left its fragments no free site, and 3 more layers gave no value. The 10 chances that a precursor reacts at a collision were 4.2 decades off, too high in 8, which misses, and is no better than guessing one value for all (rev-vdW-DF2 was 4.0 decades off, too high in 8, and misses). About half of those references are our estimates from the dose that saturates a face, whereas the calculation is for its best site. The 12 chances that H₂ or CH₄ reacts at a collision with a metal were 1.6 decades off, too high in 12, which passes (rev-vdW-DF2 was 1.0 decades off, too high in 10, and passes). The 43 full layers' densities were 27% off, which misses. On metals the outcome was right for 42 of 43 molecules that react on heating, and 18 of 27 that leave whole, which misses. Another 5 of its slowest cases hadn't ended. No rate was checked for a precursor of Mo, Ru or Hf, on a native oxide, or for any precursor on a layer. The TaN(100) slab isn't in its lowest form. The values here count from the slab as it was prepared, unless they say otherwise. We didn't test whether a state has taken a lower form. Our TaN(100) has only three planes, which may be too few. ", "definitions": "Energies are electronic ones, in eV, with no zero-point term. A binding energy, a top and a reaction energy count from the surface and the molecule apart, and are negative where they lie lower. A reaction's top is its highest saddle, or what stands in for one, and its products may lie higher still. Its barrier is that top above the whole molecule's bound state, as it's given. No barrier was searched between that state and the gas or a path's start, so the desorption barrier is taken as the binding's size. A reaction's values are those of the site where its path was followed, and its product may lie lower at another. A table of the fastest reaction's rates takes each method's own fastest at each temperature. But on a layer each reaction's way in from the gas was followed too, and gives the top where it's the harder step. A layer's loss counts from the intact layer, with any co-reactant apart. It's that of one of the better-held molecules, so a weaker one may go sooner, and the last ones later. A method that has no value for it is given r²SCAN+rVV10's in the fates. Those and the uptakes are a freshly dosed layer's, before any co-reactant. A star marks what is bound to the surface, and ·H a molecule or ligand that has taken up a hydrogen.", "rates": {"about": "Rates are by transition-state theory, from each named method's energies on r²SCAN+rVV10's structures, with a value for each temperature. The spread is the range of the methods' logarithms. rev-vdW-DF2 and optB88-vdW are close kin, so their agreement shows little. Gases are ideal, with their translation, rigid rotation, symmetry number and spin. Calculated vibrations are r²SCAN+rVV10's harmonic ones, of the whole molecule and of the surface's light atoms that it engages. A small imaginary one counts as real, and any under 50 cm⁻¹ is raised to that. Vibrations from the clean face are r²SCAN+rVV10's harmonic ones for the same sort of state without the inhibitor, so they leave out any entropy that crowding takes. Estimated vibrations come from a rule of ours, which turns a gas's rigid motions into soft vibrations and is fitted to calculated ones, so their prefactors are only typical ones. On 919 calculated states, most of them outside that fit, it misses the free energy's thermal part by 12% on average (about 13-fold in a rate at 280 °C), and by far more with bulky ligands, so it's shifted to match a like calculated state where there is one. Every site is taken to cover 0.2 nm², to match the calculated one, to ignore its neighbours and to trap each molecule that strikes it while it's empty. Desorption follows from that by detailed balance. “At once” marks a constant over kT/h, about 10¹³ s⁻¹, where this theory fails and no spread is given. A reaction's rate is how fast an unreacted site is converted for good, if that were its only reaction. A product can fall back until its by-product leaves, or until a further step uses it up, which is assumed to take a second. Only the time that a site spends unreacted is counted, so a rate can exceed that step's. A layer's group that leaves as a molecule counts as lost only once it's in the gas. An H atom that splits off an arriving molecule on a metal is assumed not to return. The rate includes the wait for a molecule, so it can't exceed the collisions, and methods that all reach that limit may still differ on the barrier. Tunnelling, other conformers and a weakly bound molecule's free gliding are left out, so the spread isn't the whole error. These are single steps on an ideal face, and not rates of growth.", "celsius": [250, 400, 550], "pressures_Pa": {"precursor": 10, "inhibitor": 100, "co-reactant": 100}}, "surfaces": {"TaN(100)": {"is": "bare cubic TaN(100), distorted", "note": "Real cubic TaN has vacancies. This perfect, thin slab distorts, which lifts one top N in four and lowers the energy by about 0.17 eV for each top Ta. That pattern is this cell's, not a measured one, and an adsorbate can change it.", "work_function_eV": {"r²SCAN+rVV10": 3.34}}, "HfO₂": {"is": "amorphous HfO₂ with 6.7 OH per nm²", "note": "This is one patch of 1.2 nm² of one glass, whose sites differ from each other and from other patches'.", "slab's_band_edges_from_the_vacuum_eV": {"r²SCAN+rVV10": {"highest_filled": -5.69, "lowest_empty": -1.4}, "HSE06-D3(BJ)": {"highest_filled": -6.39, "lowest_empty": -1.07}}}}, "precursor_on_the_clean_surfaces": {"HfO₂": {"doubts": ["Some of these results are doubtful; see the notes after them."], "whole_molecule": {"held_by": "2 bonds between its Mo and the face's O, 1 bond between its O and the face's Hf, 1 hydrogen bond between its Cl and the face's H and 1 hydrogen bond between its O and the face's H", "shortest_distances_Å": {"its Mo to the face's O": 2.07, "its O to the face's Hf": 2.21, "its Cl to the face's H": 2.14}, "its_most_stretched_bond": "Mo–Cl, by 9%", "bader_charge_of_the_bound_molecule_e": -0.22, "binding_energy_eV": {"r²SCAN+rVV10": -1.92, "rev-vdW-DF2": -1.5, "optB88-vdW": -1.7, "HSE06-D3(BJ)": -1.88, "ωB97M-V": -1.86, "spread": "0.42 eV (22%)"}, "vibrations": "calculated", "desorption": {"log10_prefactor_per_second_at_400_C": 18.1, "log10_rate_constant_per_second": {"r²SCAN+rVV10": [0.8, 4.7, 7.1], "rev-vdW-DF2": [4.8, 7.8, 9.7], "optB88-vdW": [3.0, 6.4, 8.5], "HSE06-D3(BJ)": [1.3, 5.0, 7.4], "ωB97M-V": [1.4, 5.1, 7.5], "spread": [4.0, 3.1, 2.6]}}}, "fastest_reaction_by_r²SCAN+rVV10_at_400_C": {"equation": "O–H* + MoO₂Cl₂ → O–MoO₂Cl* + HCl", "doubts": ["Some of these results are doubtful; see the notes after them."], "sort": "exchange of its Cl with the face's O–H", "lengths_at_its_top_Å": {"O–H, parting": 1.37, "H–Cl, forming": 1.44, "Mo–O, forming": 1.89}, "reaction_energy_with_the_by_product_in_the_gas_eV": {"r²SCAN+rVV10": -1.02, "rev-vdW-DF2": -0.77, "optB88-vdW": -0.89, "HSE06-D3(BJ)": -1.1, "ωB97M-V": -1.01, "spread": "0.33 eV (32%)"}, "the_same_with_the_product_settled_to_a_lower_form_which_the_rates_do_not_use_eV": {"r²SCAN+rVV10": -1.22, "rev-vdW-DF2": -0.93, "optB88-vdW": -1.05, "HSE06-D3(BJ)": -1.31, "ωB97M-V": -1.21, "spread": "0.38 eV (31%)"}, "desorption_barrier_of_the_by_product_eV": {"r²SCAN+rVV10": 0.36, "rev-vdW-DF2": 0.33, "optB88-vdW": 0.36, "HSE06-D3(BJ)": 0.38, "ωB97M-V": 0.28, "spread": "0.10 eV (28%)"}, "vibrations": "calculated", "log10_prefactor_per_second_at_400_C": 12.4, "notes_on_the_results": {"doubts": ["An approximate top stands in for its transition state, so its rate is rough.", "Its top is a saddle that a separate search of ours found, and wasn't converged again here."]}}, "other_reactions": [{"equation": "MoO₂Cl₂ → MoO₂Cl* + Cl*", "doubts": ["Some of these results are doubtful; see the notes after them."], "notes_on_the_results": {"doubts": ["At 400 °C its product mostly falls back.", "One of its bonds parts where no saddle was located, so its saddle is that of another stage.", "Its saddle is very loose, or another motion's."]}}, {"equation": "O–H* + MoO₂Cl₂ → O–MoOCl₂(OH)*", "doubts": ["Some of these results are doubtful; see the notes after them."], "notes_on_the_results": {"doubts": ["At 400 °C its product mostly falls back.", "Its reaction energy is that of a lower form of the product, to which no way was calculated."]}}], "notes_on_the_results": {"doubts": ["D3's coefficients for Mo switch near these structures, by a step of about 0.09 eV for each such atom, so HSE06-D3(BJ)'s values are less sure."]}}}, "inhibitor_on_the_clean_surfaces": {"TaN(100)": {"cell": "1.54 nm², 96 atoms before the gas, 3×3 k-points and 540 eV", "doubts": ["Some of these results are doubtful; see the notes after them."], "whole_molecule": {"held_by": "1 bond between its Si and the face's N and 3 bonds between its O and the face's Ta", "shortest_distances_Å": {"its Si to the face's N": 1.74, "its O to the face's Ta": 2.19}, "its_most_stretched_bond": "Si–O, by 15%", "bader_charge_of_the_bound_molecule_e": 0.0, "binding_energy_eV": {"r²SCAN+rVV10": -3.26, "rev-vdW-DF2": -2.81, "optB88-vdW": -3.03, "spread": "0.45 eV (14%)"}, "vibrations": "calculated", "desorption": {"log10_prefactor_per_second_at_400_C": 21.5, "log10_rate_constant_per_second": {"r²SCAN+rVV10": [-8.7, -1.9, 2.3], "rev-vdW-DF2": [-4.4, 1.4, 5.1], "optB88-vdW": [-6.5, -0.2, 3.7], "spread": [4.3, 3.3, 2.8]}}}, "fastest_reaction_by_r²SCAN+rVV10_at_400_C": {"equation": "Si(nPr)(OMe)₃ → C₆H₁₅O₃Si* + H*, by C–H scission, on the face's metal atoms", "doubts": ["Some of these results are doubtful; see the notes after them."], "sort": "scission of one of its C–H bonds on the face's metal atoms", "lengths_at_its_top_Å": {"C–H, parting": 1.49}, "bader_charge_of_the_gas's_atoms_at_its_end_e": -0.9, "reaction_energy_eV": {"r²SCAN+rVV10": -3.63, "rev-vdW-DF2": -2.99, "optB88-vdW": -3.19, "spread": "0.64 eV (18%)"}, "vibrations": "calculated", "log10_prefactor_per_second_at_400_C": 11.8, "notes_on_the_results": {"doubts": ["By r²SCAN+rVV10 at 400 °C its H could return within a second, so its rate holds only if that H is carried off."]}}, "other_reactions": [{"equation": "Si(nPr)(OMe)₃ → C₆H₁₅O₃Si* + H*, by C–H scission, with the H going to the face's N", "r²SCAN+rVV10": {"reaction_energy_eV": -2.79}, "notes_on_the_results": {"doubts": ["At 400 °C its product mostly falls back."]}}], "notes_on_the_results": {"doubts": ["The single point of the bound molecule has a force of 0.13 eV/Å, where the run that made its structure had 0.03. That run had no spin, and the single point has moments."]}}, "HfO₂": {"whole_molecule": {"held_by": "1 bond between its O and the face's Hf and 1 hydrogen bond between its O and the face's H", "shortest_distances_Å": {"its O to the face's Hf": 2.37, "its O to the face's H": 1.99}, "bader_charge_of_the_bound_molecule_e": 0.01, "binding_energy_eV": {"r²SCAN+rVV10": -1.54, "rev-vdW-DF2": -1.2, "optB88-vdW": -1.58, "HSE06-D3(BJ)": -1.63, "ωB97M-V": -1.67, "spread": "0.47 eV (31%)"}, "vibrations": "calculated", "desorption": {"log10_prefactor_per_second_at_400_C": 20.4, "log10_rate_constant_per_second": {"r²SCAN+rVV10": [7.0, 10.0, 11.9], "rev-vdW-DF2": [10.3, 12.6, "at once"], "optB88-vdW": [6.7, 9.8, 11.7], "HSE06-D3(BJ)": [6.2, 9.4, 11.4], "ωB97M-V": [5.7, 9.1, 11.1], "spread": [3.5, null]}}}, "fastest_reaction_by_r²SCAN+rVV10_at_400_C": {"equation": "O–H* + Si(nPr)(OMe)₃ → O–Si(nPr)(OMe)₂* + MeOH", "sort": "exchange of its OMe with the face's O–H", "lengths_at_its_top_Å": {"O–H, parting": 1.24, "Si–O, parting": 1.88, "H–O, forming": 1.19, "Si–O, forming": 1.64}, "reaction_energy_with_the_by_product_in_the_gas_eV": {"r²SCAN+rVV10": -0.8, "rev-vdW-DF2": -0.69, "optB88-vdW": -0.84, "HSE06-D3(BJ)": -0.94, "ωB97M-V": -0.83, "spread": "0.25 eV (31%)"}, "the_same_with_the_product_settled_to_a_lower_form_which_the_rates_do_not_use_eV": {"r²SCAN+rVV10": -1.09, "rev-vdW-DF2": -0.87, "optB88-vdW": -1.13, "HSE06-D3(BJ)": -1.22, "ωB97M-V": -1.2, "spread": "0.35 eV (32%)"}, "desorption_barrier_of_the_by_product_eV": {"r²SCAN+rVV10": 1.14, "rev-vdW-DF2": 1.02, "optB88-vdW": 1.12, "HSE06-D3(BJ)": 1.05, "ωB97M-V": 1.12, "spread": "0.12 eV (11%)"}, "vibrations": "calculated", "log10_prefactor_per_second_at_400_C": 10.8}, "other_reactions": [{"equation": "Si(nPr)(OMe)₃ → Si(nPr)(OMe)₂* + OMe*, with further changes of bonds", "r²SCAN+rVV10": {"reaction_energy_eV": -1.93}, "notes_on_the_results": {"doubts": ["At 400 °C its product mostly falls back.", "Bonds other than its own changed too, and the energies include that.", "A path with a saddle 0.19 eV lower was passed over, for its poorer product or its other stages."]}}]}}, "inhibitor_layers": {"TaN(100)": {"form": "a layer of SiC₆H₁₅O₃ from Si(nPr)(OMe)₃, held by Si–N, O–Ta and C–Ta bonds (Si(nPr)(OMe)₃ → SiC₆H₁₅O₃* + ½ H₂)", "doubts": ["Some of these results are doubtful; see the notes after them."], "molecules_in_the_cell": 2, "molecules_per_nm2": 1.3, "height_Å": 4.1, "bonds_to_the_face": {"Si–N": {"for_each_molecule": 1.0, "mean_Å": 1.78}, "C–Ta": {"for_each_molecule": 1.0, "mean_Å": 2.36}, "O–Ta": {"for_each_molecule": 3.0, "mean_Å": 2.18}}, "share_of_the_face_hidden_from_above": 0.72, "widest_opening_from_above_Å": 3.8, "widest_opening_with_one_missing_Å": 7.3, "energy_of_adding_the_first_eV": {"r²SCAN+rVV10": -3.09, "rev-vdW-DF2": -2.54, "optB88-vdW": -2.7, "spread": "0.55 eV (18%)"}, "notes_on_the_results": {"doubts": ["The program warned of the clean slab (uncompensated moments).", "The single point of the cell with 2 molecules lies 0.07 eV below its relaxation's last energy, so the two are in unlike electronic states."]}}, "HfO₂": {"form": "a layer of SiC₅H₁₃O₂ from Si(nPr)(OMe)₃, held by Si–O bonds, in place of some of the face's H (Si(nPr)(OMe)₃ + H* → SiC₅H₁₃O₂* + CH₄O)", "molecules_in_the_cell": 3, "molecules_per_nm2": 2.5, "bonds_to_the_face": {"Si–O": {"for_each_molecule": 1.0, "mean_Å": 1.61}, "O–Hf": {"for_each_molecule": 0.7, "mean_Å": 2.52}}, "hydrogen_bonds": {"the face's O–H to its O": {"for_each_molecule": 0.7, "mean_Å": 1.82}}, "share_of_the_face_hidden_from_above": 0.96, "widest_opening_from_above_Å": 1.4, "widest_opening_with_one_missing_Å": 4.1, "face's_protons_left_in_the_cell": {"O–H": 5}, "energy_of_adding_the_first_eV": {"r²SCAN+rVV10": -1.0, "rev-vdW-DF2": -0.85, "optB88-vdW": -1.1, "HSE06-D3(BJ)": -1.19, "ωB97M-V": -1.07, "spread": "0.34 eV (34%)"}, "loss_by_heat": {"equation": "C₅H₁₃O₃Si* + H* → C₅H₁₄O₃Si", "doubts": ["Some of these results are doubtful; see the notes after them."], "reaction_energy_with_the_by_product_in_the_gas_eV": {"r²SCAN+rVV10": 2.25, "rev-vdW-DF2": 1.91, "optB88-vdW": 2.3, "HSE06-D3(BJ)": 2.2, "ωB97M-V": 2.36, "spread": "0.45 eV (20%)"}, "vibrations": "calculated", "log10_rate_per_molecule_per_second": {"r²SCAN+rVV10": [1.1, 5.6, 7.6], "rev-vdW-DF2": [4.3, 7.2, 8.5], "optB88-vdW": [0.5, 5.3, 7.9], "HSE06-D3(BJ)": [1.6, 5.9, 7.8], "ωB97M-V": [0.0, 4.7, 6.8], "spread": [4.3, 2.5, 1.7]}, "notes_on_the_results": {"doubts": ["A stretch of its way has no located saddle, and a higher one may lie there.", "The layer is crowded, in that its weakest molecule gains 0.5 eV less than a lone one in r²SCAN+rVV10. Any one molecule's loss can relieve that, so a fast loss may only thin the layer."]}}, "loss_by_H₂": {"equation": "C₅H₁₃O₃Si* + H₂ → C₅H₁₄O₃Si + H*", "doubts": ["Its top is the highest structure on the lowest way through all that DFT's search calculated, and may be no true saddle.", "Some of these results are doubtful; see the notes after them."], "reaction_energy_with_the_by_product_in_the_gas_eV": {"r²SCAN+rVV10": 2.75, "rev-vdW-DF2": 2.48, "optB88-vdW": 2.9, "HSE06-D3(BJ)": 2.59, "ωB97M-V": 2.76, "spread": "0.42 eV (15%)"}, "vibrations": "calculated and estimated", "log10_rate_per_molecule_per_second": {"r²SCAN+rVV10": [-14.3, -8.8, -6.2], "rev-vdW-DF2": [-12.3, -8.6, -6.3], "optB88-vdW": [-15.7, -9.7, -6.7], "HSE06-D3(BJ)": [-12.8, -8.1, -5.9], "ωB97M-V": [-14.5, -9.4, -6.9], "spread": [3.4, 1.6, 1.0]}, "notes_on_the_results": {"doubts": ["An approximate top stands in for its transition state, so its rate is rough.", "Its top has no imaginary vibration among the atoms that were moved, so it's very flat, or needs more of the face to move.", "The layer is crowded, in that its weakest molecule gains 0.5 eV less than a lone one in r²SCAN+rVV10. Any one molecule's loss can relieve that, so a fast loss may only thin the layer."]}}}}, "precursor_on_a_full_layer": {"TaN(100)": {"cell": "1.54 nm², with 146 atoms in the slab and its layer, 3×3 k-points and a cutoff of 540 eV", "not_searched": ["No further reaction was searched, since in the learned potential the precursor reacts freely with the face itself.", "The products of scission of its Mo–Cl bond didn't keep their bonds as DFT relaxed them."], "whole_molecule": {"held_by": "bonding of its O to the face's Ta, bonding of its Cl to the face's Ta and bonding of its Mo to the face's N", "shortest_distances_Å": {"its Cl to the face's Ta": 2.49, "its O to the face's Ta": 1.89}, "height_of_its_Mo_above_the_undisturbed_layer's_highest_heavy_atom_Å": -2.5, "bader_charge_of_the_bound_molecule_e": -1.91, "binding_energy_eV": {"r²SCAN+rVV10": -6.15, "rev-vdW-DF2": -5.41, "optB88-vdW": -5.65, "spread": "0.74 eV (12%)"}, "vibrations": "estimated", "desorption": {"log10_prefactor_per_second_at_400_C": 19.8, "log10_rate_constant_per_second": {"r²SCAN+rVV10": [-38.7, -25.7, -17.4], "rev-vdW-DF2": [-31.6, -20.2, -12.9], "optB88-vdW": [-33.9, -21.9, -14.3], "spread": [7.1, 5.5]}}}, "fastest_reaction_by_r²SCAN+rVV10_at_400_C": {"equation": "MoO₂Cl₂ → its products* (Mo–Cl parted)", "doubts": ["Some of these results are doubtful; see the notes after them."], "sort": "the reaction of a pose as DFT relaxed it", "vibrations": "estimated", "notes_on_the_results": {"doubts": ["No barrier was found on the path to its product. By r²SCAN+rVV10 at 400 °C its product mostly falls back, so its rate rests on the assumed further step, and would be higher if that is quicker.", "That nothing hinders its way from the gas is the learned potential's finding alone."]}}}, "HfO₂": {"note": "These take the layer as given, though r²SCAN+rVV10 doesn't show it to stay at 250 or 400 or 550 °C.", "doubts": ["Some of these results are doubtful; see the notes after them."], "not_searched": ["The clean face's reaction O–H* + MoO₂Cl₂ → O–MoOCl₂(OH)* wasn't searched here."], "whole_molecule": {"held_by": "no bond or hydrogen bond, going by distances", "shortest_distances_Å": {"its Mo to an inhibitor's H": 2.92}, "height_of_its_Mo_above_the_undisturbed_layer's_highest_heavy_atom_Å": 0.9, "bader_charge_of_the_bound_molecule_e": -0.02, "binding_energy_eV": {"r²SCAN+rVV10": -0.39, "rev-vdW-DF2": -0.34, "optB88-vdW": -0.52, "HSE06-D3(BJ)": -0.49, "spread": "0.18 eV (46%)"}, "vibrations": "estimated", "desorption": {"log10_rate_constant_per_second": {"r²SCAN+rVV10": ["at once", "at once", "at once"], "rev-vdW-DF2": ["at once", "at once", "at once"], "optB88-vdW": [12.8, "at once", "at once"], "HSE06-D3(BJ)": ["at once", "at once", "at once"]}}}, "other_reactions": [{"equation": "O–[C₅H₁₃O₂Si]* + MoO₂Cl₂ → O–MoOCl₂(O[C₅H₁₃O₂Si])*, where the inhibitor's group is in square brackets", "doubts": ["Some of these results are doubtful; see the notes after them."], "notes_on_the_results": {"doubts": ["At 400 °C its product mostly falls back.", "Its saddle wasn't followed down to the reactants and the products.", "Other bonds changed too, or an inhibitor was pushed up, and the energies include that."]}}], "notes_on_the_results": {"doubts": ["D3's coefficients for Mo switch near these structures, by a step of about 0.14 eV for each such atom, so HSE06-D3(BJ)'s values are less sure."]}}}, "precursor_on_a_layer_with_one_molecule_missing": {"HfO₂": {"note": "These take the layer as given, though r²SCAN+rVV10 doesn't show it to stay at 250 or 400 or 550 °C.", "doubts": ["Some of these results are doubtful; see the notes after them."], "not_searched": ["The clean face's reaction O–H* + MoO₂Cl₂ → O–MoOCl₂(OH)* wasn't searched here."], "whole_molecule": {"held_by": "bonding of its Mo to the face's O, bonding of its O to the face's Hf and hydrogen bonding of its Cl to the face's H", "shortest_distances_Å": {"its Cl to the face's H": 2.51, "its O to the face's Hf": 2.29, "its Mo to the face's O": 2.01}, "height_of_its_Mo_above_the_undisturbed_layer's_highest_heavy_atom_Å": -2.4, "bader_charge_of_the_bound_molecule_e": -0.24, "binding_energy_eV": {"r²SCAN+rVV10": -1.52, "rev-vdW-DF2": -1.27, "optB88-vdW": -1.56, "HSE06-D3(BJ)": -1.64, "ωB97M-V": -1.52, "spread": "0.37 eV (24%)"}, "vibrations": "estimated", "desorption": {"log10_prefactor_per_second_at_400_C": 17.2, "log10_rate_constant_per_second": {"r²SCAN+rVV10": [2.5, 5.8, 7.9], "rev-vdW-DF2": [5.0, 7.7, 9.4], "optB88-vdW": [2.1, 5.5, 7.6], "HSE06-D3(BJ)": [1.3, 4.9, 7.1], "ωB97M-V": [2.5, 5.8, 7.9], "spread": [3.7, 2.8, 2.3]}}}, "other_reactions": [{"equation": "O–[C₅H₁₃O₂Si]* + MoO₂Cl₂ → O–MoO₂Cl* + [C₅H₁₃O₂Si]Cl*, where the inhibitor's group is in square brackets", "doubts": ["Some of these results are doubtful; see the notes after them."], "r²SCAN+rVV10": {"reaction_energy_eV": -0.91}, "notes_on_the_results": {"doubts": ["At 400 °C its product mostly falls back.", "Other bonds changed too, or an inhibitor was pushed up, and the energies include that."]}}], "notes_on_the_results": {"doubts": ["Other bonds changed too, or an inhibitor was pushed up, and the energies include that.", "D3's coefficients for Mo switch near these structures, by a step of about 0.13 eV for each such atom, so HSE06-D3(BJ)'s values are less sure."]}}}, "comparison": {"about": "These are calculated steps on ideal slabs, and no forecast of whether or where a film grows, even where the methods agree. A rule that we built on such steps called 22 of 50 published cases of selective deposition rightly (44%), where always saying “no selectivity” gets 25. What follows comes from the same states as the rates above. The precursor's uptake is how often an empty site gains it for at least a second. Where the bound molecule stays that long, every collision is assumed to count, less any that a calculated saddle before that state turns back. Otherwise it's the collisions times the chance of its likeliest reaction that leaves its central atom there. It has a range where a product can fall back or carry that atom off, or where the whole molecule, if it ignored its neighbours, would fill most sites but leaves within a second, as the further step that uses that state up takes a second or no time. Where r²SCAN+rVV10 has a by-product leave within that second, its calculated exit is the further step, and gives no range. By our own criterion the inhibitor stays where a lone molecule takes the layer's form within 100 s at 100 Pa, and then can't return to the gas within a second. A form that loses an H to a metal, or an acidic one to a bare metallic nitride's N or a metal's adsorbed O (whose hop to the metal is assumed), stays instead unless it's over 0.2 eV uphill in free energy, with that H adsorbed or gone as H₂ at 0.1 Pa, and always where we lack the H's energy. The layer is then taken to be complete, unless heat removes one of its molecules, or takes one over the top of a scission on a metal (other than a β hydrogen's), within a second, which may only thin it, and the precursor then has no rate. Nor has it where a form that wouldn't last crosses such a top, or loses one of two fragments other than H, sooner than it returns to the gas. Otherwise, where no form stays the surface is taken to be clean, though a few molecules may still break there, and where only another form does, whose layer wasn't calculated, the precursor has no rate. A layer is full by our own cut-off on what a further molecule gains, and a missing molecule's site is as it was before the inhibitor came. Further bonds, cross-links and reactions of a molecule's leftover ligands are left out, and only a few sorts of loss were searched. A form that has given off a by-product is assumed not to return, though on a hydroxylated oxide it might, by taking a neighbouring OH's proton.", "the_inhibitor's_fate": {"TaN(100)": {"note": "These leave out its decomposition, which has no calculated rate.", "r²SCAN+rVV10": ["stays unless it decomposes", "stays unless it decomposes", "stays unless it decomposes"], "rev-vdW-DF2": ["stays unless it decomposes", "stays unless it decomposes", "stays unless it decomposes"], "optB88-vdW": ["stays unless it decomposes", "stays unless it decomposes", "stays unless it decomposes"]}, "HfO₂": {"r²SCAN+rVV10": ["thins or decomposes", "thins or decomposes", "thins or decomposes"], "rev-vdW-DF2": ["thins or decomposes", "thins or decomposes", "thins or decomposes"], "optB88-vdW": ["thins or decomposes", "thins or decomposes", "thins or decomposes"], "HSE06-D3(BJ)": ["thins or decomposes", "thins or decomposes", "thins or decomposes"], "ωB97M-V": ["stays", "thins or decomposes", "thins or decomposes"]}}, "log10_of_the_precursor's_uptake_on_TaN(100)_over_that_on_HfO₂": {"without the inhibitor": {"r²SCAN+rVV10": [0.0, 0.0, 0.0], "rev-vdW-DF2": [0.0, 0.0, 0.1], "optB88-vdW": [0.0, 0.0, 0.0], "spread": [0.0, 0.0, 0.1]}}, "at_400_C": {"the inhibitor": "By r²SCAN+rVV10, on TaN(100) the inhibitor stays unless it decomposes, and on HfO₂ it thins or decomposes. On TaN(100) each of its molecules keeps a reactive group on its Si, whose further reactions are left out. On TaN(100) no rate is given for the layer's loss by heat or H₂. On HfO₂ heat removes a better-held molecule of the layer in very roughly 10^-6 s (C₅H₁₃O₃Si* + H* → C₅H₁₄O₃Si, +2.2 eV). What that leaves can differ from the calculated gap.", "without the inhibitor": "By r²SCAN+rVV10, on TaN(100) the precursor binds by 6.8 eV and stays, and is assumed to be taken up at every collision, which is an upper limit, as any barrier on its way in is left out. On HfO₂ the precursor is taken up by reacting (O–H* + MoO₂Cl₂ → O–MoO₂Cl* + HCl), at very roughly 10^4 s⁻¹. On HfO₂ the top is approximate, so the rate is rough. Its calculated uptake is within tenfold on the two by all 3 methods. It's over 1 s⁻¹ on both by all 3 methods."}}}